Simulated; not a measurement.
{"formula": "Mg14CoVO16", "space_group": "Pmmm", "property": "magnetic ground state among collinear orders", "method": {"name": "r²SCAN+U (U = 2.3 eV on Co and 1 eV on V)", "program": "dft", "known_error": "On oxides and halides with a U in our tests, it told rightly whether a magnet has a net moment or is an antiferromagnet in 158 of 184, missed measured ordered moments by 0.3 μB on average, and gave an order to 10 of 11 that really have none. Its competing phases and elements may have used any of our builds. Put on one zero, their energies agreed within 0.13 meV per atom in nine of ten, but about one magnetic run in fifty ended in another state."}, "notes": ["The moments are spins alone, and a site's is that within a sphere whose radius is about 0.4 of its atom's shortest bond.", "A label such as O5 counts that element's sites, in the structure's order.", "In our tests on oxides, the gap in r²SCAN with a U missed measured ones by 0.5 eV on average, and was about as often too wide as too narrow."], "caution": "Some of these results are doubtful; see the notes after them.", "values": {"magnetic_order": "antiferromagnetic", "kind_of_order_is_decided_in_this_method": true, "net_moment_μB_per_formula_unit": 0.0, "site_moments_μB": {"Co": [2.57, -2.57], "V": [2.17, -2.17], "O5": [0.04, -0.04]}, "list_of_orders": [{"order": "the ground state's order (spins opposed in all of the Co–V pairs at 4.22 Å, all of the Co–Co pairs at 4.22 Å, all of the V–V pairs at 4.22 Å and none of the Co–Co pairs at 8.43 Å)", "energy_meV_per_magnetic_atom": -39}, {"order": "spins opposed in all of the Co–V pairs at 4.22 Å, all of the Co–Co pairs at 4.22 Å, all of the V–V pairs at 4.22 Å and all of the Co–Co pairs at 8.43 Å", "energy_meV_per_magnetic_atom": -39}, {"order": "spins opposed in half of the Co–V pairs at 4.22 Å, all of the Co–Co pairs at 4.22 Å, all of the V–V pairs at 4.22 Å and none of the Co–Co pairs at 8.43 Å", "energy_meV_per_magnetic_atom": -38}, {"order": "Co opposed to V (spins opposed in all of the Co–V pairs at 4.22 Å, none of the Co–Co pairs at 4.22 Å, none of the V–V pairs at 4.22 Å and none of the Co–Co pairs at 8.43 Å)", "energy_meV_per_magnetic_atom": -2.9}, {"order": "parallel spins", "energy_meV_per_magnetic_atom": 0}]}, "structure": {"cell": {"a": 4.22, "b": 8.439, "c": 8.43}, "sites": [["Mg", "1a", 0, 0, 0], ["Mg", "1c", 0, 0, 0.5], ["Mg", "2o", 0.5, 0.2503, 0], ["Mg", "2p", 0.5, 0.2492, 0.5], ["Mg", "2s", 0.5, 0, 0.2498], ["Mg", "2t", 0.5, 0.5, 0.2487], ["Mg", "4u", 0, 0.2495, 0.2491], ["Co", "1e", 0, 0.5, 0], ["V", "1g", 0, 0.5, 0.5], ["O", "1b", 0.5, 0, 0], ["O", "1d", 0.5, 0, 0.5], ["O", "1f", 0.5, 0.5, 0], ["O", "1h", 0.5, 0.5, 0.5], ["O", "2m", 0, 0.2456, 0], ["O", "2n", 0, 0.2454, 0.5], ["O", "2q", 0, 0, 0.2499], ["O", "2r", 0, 0.5, 0.2478], ["O", "4v", 0.5, 0.2508, 0.25]], "relaxed_in": "r²SCAN+U (U = 2.3 eV on Co and 1 eV on V)", "starting_structure": "a calculated one from the Materials Project"}, "ground_state": {"method": "r²SCAN+U", "program": "dft", "energy_above_hull_meV_per_atom": 36}, "notes_on_the_results": {"notes": ["By their coarse meshes of k-points, the list's energies can be several meV off.", "The lowest calculated mixture of competing phases rests on the fitted energy of Co, with which that metal's compounds are usually off by 0.1 eV for each of its atoms, and seldom by over 0.3. Alloys and other metal-rich compounds of Co are left out in r²SCAN+U, and one of them might lower the mixture.", "Spins are opposed in all of the Co–V pairs at 4.22 Å and in all of the Co–Co pairs at 4.22 Å. The spins form alternating (102) layers, 3.0 Å apart. The pairs that O bridges at over 140° are Co–O–V at 4.22 Å (180°), all opposed; Co–O–Co at 4.22 Å (180°), all opposed; and V–O–V at 4.22 Å (180°), all opposed.", "This is the lowest state found from 14 collinear starts. The list's distances and energies, per Co or V atom, are from rougher runs with fewer k-points, on the structure relaxed from parallel spins. With the two compared states relaxed and with the full k-points, this state lies 40 meV per Co or V atom below parallel spins. The list leaves out further states, from −38 up.", "The electrons with a U may settle in several states, and this is the lowest that a search found in this cell. The orbitals with a U have less symmetry than the starting structure, and the atoms were free to follow. A run that starts from free atoms' orbitals, with high parallel spins, ends instead in a metal. That lies 5 meV per atom above the lowest state that a search of the orbitals finds, with both on a starting guess that a learned potential had relaxed and DFT hadn't."]}}